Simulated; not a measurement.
{"formula": "NiRh2S4", "space_group": "Fd-3m", "property": "a calculation that gave no result", "of": {"calculation": "a calculation of masses in HSE06", "settings": {"carriers": "both"}}, "method": {"name": "a calculation of masses in HSE06, for the crystal as relaxed in r²SCAN", "program": "dft"}, "notes": ["The remaining notes are on the crystal's structure and ground state.", "Without a U, r²SCAN can turn an insulating sulfide or selenide with moments into a metal, as r²SCAN did GaV₄S₈ in our tests, though most such metals had no gap in HSE06 either."], "caution": "The crystal's structure or ground state is in some doubt; see the notes after the results.", "structure": {"origin_choice": 2, "cell": {"a": 9.682}, "sites": [["Ni", "8a", 0.125, 0.125, 0.125], ["Rh", "16d", 0.5, 0.5, 0.5], ["S", "32e", 0.2554, 0.2554, 0.2554]], "relaxed_in": "r²SCAN", "starting_structure": "a calculated one from the Materials Project"}, "ground_state": {"method": "r²SCAN", "program": "dft", "energy_above_hull_meV_per_atom": 0, "magnetic_order": "antiferromagnetic"}, "notes_on_the_results": {"notes": ["It was stopped before it finished.", "The remaining notes are on the crystal's structure and ground state.", "Only some starts reach its moments, and DFT often gives such a metal moments that the real one lacks, so this one's may not be real."]}, "run_times": {"this_calculation": ["HSE06 single point with band energies, 105 runs (28 atoms, 32 k-points, spin-polarised): from 21 min to 43 min (both of those: bands at 8 k-points) on 32 vCPUs, summing to 54 h."]}}